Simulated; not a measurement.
{"formula": "TaNb2Te4S2", "space_group": "P3m1", "property": "orbital make-up of the electronic states", "method": {"name": "r²SCAN+rVV10, with Löwdin's projections of the states", "program": "our DFT code", "known_error": "In our tests on 61 crystals, our DFT code and VASP agreed within 0.05 eV on a centre and 1 point on a share nine times in ten, but another choice of orbitals often changes a share by 10 to 60% of itself, and typically moves a centre by 0.1 eV, or by 0.3 for an early metal's d and 0.7 for a metal's p."}, "notes": ["Our DFT code projects the states on free atoms' orbitals, made orthogonal by Löwdin's method, and our own script averages over energy, so counts and shares are approximate.", "A shell's centre is the mean energy of the middle 80% of its filled states, over all its element's atoms, and its marks are the means around their 10% and 90% points. Its count includes its share of the bonds, so a formally empty shell has one too.", "Energies are from the Fermi level, and states are counted down to −17 eV. A shell may have gaps between its marks, so its centre is a mean and needn't be a level. Weight in a distant band can pull a mark far out, and the centre too.", "Densities of states are of both spins, and are converged to about 5%, except beside narrow peaks and in dips. Those at the Fermi level are averaged over about 0.1 eV, so beside a steep edge they take in its tail.", "The rest of the states lies in shells that aren't named, such as most elements' outer s, or in no orbital, as between the atoms. Most metals' empty p shells aren't projected on, so their neighbours' counts and shares take in part of that weight.", "These states are calculated without spin–orbit coupling, which would split Ta 5d and Te 5p.", "The remaining notes are on the crystal's structure and ground state.", "r²SCAN+rVV10 can give a metal moments that are too large, or that the real one lacks, and can choose the wrong order."], "caution": "The crystal's structure or ground state is in some doubt; see the notes after the results.", "values": {"filled_shells": {"Ta 5d": {"electrons_per_atom": 3.7, "centre_eV": null, "lower_mark_eV": null, "upper_mark_eV": -0.4}, "Nb 4d": {"electrons_per_atom": 4.3, "centre_eV": -2.18, "lower_mark_eV": -6.7, "upper_mark_eV": -0.3}, "Te 5s": {"electrons_per_atom": 1.8, "centre_eV": -10.99, "lower_mark_eV": -12.1, "upper_mark_eV": -6.7}, "Te 5p": {"electrons_per_atom": 4.1, "centre_eV": -2.67, "lower_mark_eV": -4.8, "upper_mark_eV": -0.6}, "S 3p": {"electrons_per_atom": 4.5, "centre_eV": -3.47, "lower_mark_eV": -5.4, "upper_mark_eV": -1.4}}, "states_at_the_fermi_level_per_eV_per_atom": 0.61, "mean_states_per_eV_per_atom_in_ranges_from_the_fermi_level": {"−1.5 to 0 eV": 0.78, "−0.3 to 0 eV": 0.73, "0 to 0.3 eV": 0.41, "0 to 1.5 eV": 0.23}, "shares_at_the_fermi_level_percent": {"Ta 5d": 35, "Nb 4d": 30, "Te 5p": 23, "S 3p": 6, "the rest": 5}, "states_at_the_fermi_level_per_eV_per_atom_of_its_element": {"Ta 5d": 1.89, "Nb 4d": 0.83, "Te 5s": 0.005, "Te 5p": 0.31, "S 3p": 0.18}}, "structure": {"cell": {"a": 3.538, "c": 21.027}, "sites": [["Ta", "1a", 0, 0, 0], ["Nb", "1a", 0, 0, 0.342], ["Nb", "1b", "1/3", "2/3", 0.6849], ["Te", "1a", 0, 0, 0.5951], ["Te", "1a", 0, 0, 0.7748], ["Te", "1b", "1/3", "2/3", 0.2521], ["Te", "1b", "1/3", "2/3", 0.4318], ["S", "1b", "1/3", "2/3", 0.0709], ["S", "1b", "1/3", "2/3", 0.9287]], "relaxed_in": "r²SCAN+rVV10", "starting_structure": "a calculated one from the Alexandria database"}, "ground_state": {"method": "r²SCAN+rVV10", "program": "our DFT code", "energy_above_hull_meV_per_atom": 108, "magnetic_order": "ferrimagnetic", "kind_of_order_is_decided_in_this_method": false}, "notes_on_the_results": {"notes": ["Part of Ta 5d lies far down, among the s bands, which pull its lower mark down to −9.3 eV, and can pull its centre too, which comes out at −3.32 eV, so neither is given as a value.", "Within 1.5 eV of the Fermi level the density of states, per eV and atom and averaged over about 0.1 eV, is highest (1.04) at −1.40 eV. Within 1.5 eV of the Fermi level it is lowest (0.027) at +1.15 eV.", "The remaining notes are on the crystal's structure and ground state.", "The magnetic order is undecided, since the lowest states are too close to rank with confidence."]}, "run_times": {"this_property": ["Our DFT code, r²SCAN+rVV10 single point with density of states, 2 runs (9 atoms, 1,764-point k-mesh for the density of states, spin-polarised): 1.8 min (432 k-points) and 2.5 min (867 k-points) on 16 vCPUs (AMD EPYC)."]}}